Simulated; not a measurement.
{"formula": "La3AgZn2", "space_group": "P4/mmm", "property": "magnetic moments under pressure", "method": {"name": "r²SCAN, from cells of slightly less and more volume with the shape and atoms relaxed, at 0 K", "program": "dft", "known_error": "In our tests of r²SCAN on three strongly magnetic metals, the net moment's fall with pressure was within 12% of the measured one in two of them, but three times too small in YFe₂, and in 29 crystals whose d ln m/d ln V was 1 or more, another meta-GGA found no magnetic order in half, and typically differed by a factor of two in the rest."}, "caution": "The crystal's structure or ground state is in some doubt; see the notes after the results.", "structure": {"cell": {"a": 3.789, "c": 11.225}, "sites": [["La", "1a", 0, 0, 0], ["La", "2g", 0, 0, 0.3249], ["Ag", "1d", 0.5, 0.5, 0.5], ["Zn", "2h", 0.5, 0.5, 0.1611]], "relaxed_in": "r²SCAN", "starting_structure": "a calculated one from the Alexandria database"}, "values": {"log_moment_slope_with_log_volume": -0.87, "hydrostatic_bulk_modulus_GPa": 50.6}, "ground_state": {"method": "r²SCAN", "program": "dft", "energy_above_hull_meV_per_atom": 0, "magnetic_order": "ferromagnetic", "kind_of_order_is_decided_in_this_method": false}, "notes_on_the_results": {"notes": ["With 2% less and more volume (steps of 0.02 in ln V), and the shape and atoms relaxed, in the same magnetic order, the pressure changes by +1.05 and −0.97 GPa, which is a bulk modulus of 50.6 GPa. Each 1% of volume changes a by 0.30% and c by 0.39%.", "The integral of the spin density's size, which is 0.11 μB per atom, changes by +1.51% when squeezed and by −1.98% when stretched, so d ln m/d ln V is −0.87. The net moment changes by +0.008 and −0.010 μB per formula unit.", "The remaining notes are on the crystal's structure and ground state.", "The magnetic order is undecided, since the lowest states are too close to rank with confidence. DFT often gives a metal weak moments that the real one lacks, so this one's may not be real."]}, "run_times": {"this_property": ["r²SCAN relaxation in a fixed cell, 5 runs (6 atoms, 588 k-points, spin-polarised): from 18 s (1 step) to 42 s (4 steps) on 16 vCPUs (AMD EPYC), summing to 2.4 min."]}}